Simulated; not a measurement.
{"formula": "ZnAl2Te4", "space_group": "Fd-3m", "property": "electric field gradients and quadrupole couplings", "method": {"name": "r²SCAN+rVV10", "program": "dft", "known_error": "In our tests on 74 crystals, 83 quadrupole couplings of various elements lay typically 10% from the measured ones, and within 25% four times in five, though small ones can be far off."}, "notes": ["The gradients are for atoms at rest. Vzz is the tensor's principal value of largest size. A coupling is the size of eQVzz/h, for the isotope's tabulated quadrupole moment Q (Stone, IAEA, INDC(NDS)-0833, 2021).", "Spin–orbit coupling is left out, which can move the gradients at and beside Te. In our tests it moved some heavy elements' by next to nothing, and Bi's in Bi₂Se₃ by over half.", "The remaining notes are on the crystal's structure and ground state.", "Without spin–orbit coupling, a narrow gap in r²SCAN+rVV10 of a compound of Sb, Te, Hg or Tl can be too wide as well as too narrow.", "With spin–orbit coupling a gap in r²SCAN+rVV10 is usually too narrow, so it needn't be nearer the real one than the gap without."], "caution": "The crystal's structure or ground state is in some doubt; see the notes after the results.", "structure": {"origin_choice": 2, "cell": {"a": 11.5}, "sites": [["Zn", "8a", 0.125, 0.125, 0.125], ["Al", "16d", 0.5, 0.5, 0.5], ["Te", "32e", 0.2579, 0.2579, 0.2579]], "relaxed_in": "r²SCAN+rVV10", "starting_structure": "a calculated one from the Open Quantum Materials Database"}, "values": {"sites": {"Zn": {"Vzz_1e21_V_per_m2": 0.0}, "Al": {"Vzz_1e21_V_per_m2": -0.21, "asymmetry": 0.0, "Vzz_axis": "along ⟨111⟩", "isotope": "27Al", "quadrupole_coupling_size_MHz": 0.753, "highest_NQR_line_MHz": 0.226}, "Te": {"Vzz_1e21_V_per_m2": 8.89, "asymmetry": 0.0}}}, "ground_state": {"method": "r²SCAN+rVV10", "program": "dft", "energy_above_hull_meV_per_atom": 72, "magnetic_order": "none"}, "notes_on_the_results": {"notes": ["Among the atoms of Al, Vzz lies along 4 different directions.", "By Löwdin's projections, Al's p orbital along the axis of Vzz holds 0.64 electrons, and the two across it 0.65 each on average. These counts move charge from anions to cations, so they compare only between sites with like neighbours, and to about 0.03 electron. In our tests an imbalance of under 0.2 electron followed the gradient poorly.", "The remaining notes are on the crystal's structure and ground state.", "The crystal lies 72 meV per atom above another structure of this formula, a measured one (COD 1537369) in space group I-4."]}, "run_times": {"this_property": ["r²SCAN+rVV10 single point with electric field gradients (14 atoms, 5×5×5 k-mesh): 25 s on 4 vCPUs (Intel Xeon).", "r²SCAN+rVV10 single point (14 atoms, 5×5×5 k-mesh): 22 s on 4 vCPUs (Intel Xeon).", "Together these used 3.1 vCPU-minutes."]}}